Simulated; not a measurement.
{"formula": "HfPd", "space_group": "Cmcm", "property": "orbital make-up of the electronic states", "method": {"name": "r²SCAN, with Löwdin's projections of the states", "program": "our DFT code", "known_error": "In our tests on 61 crystals, our DFT code and VASP agreed within 0.05 eV on a centre and 1 point on a share nine times in ten, but another choice of orbitals often changes a share by 10 to 60% of itself, and typically moves a centre by 0.1 eV, or by 0.3 for an early metal's d and 0.7 for a metal's p."}, "notes": ["Our DFT code projects the states on free atoms' orbitals, made orthogonal by Löwdin's method, and our own script averages over energy, so counts and shares are approximate.", "A shell's centre is the mean energy of the middle 80% of its filled states, over all its element's atoms, and its marks are the means around their 10% and 90% points. Its count includes its share of the bonds, so a formally empty shell has one too.", "Energies are from the Fermi level, and states are counted down to −12 eV, or −17 for Hf 5d. A shell may have gaps between its marks, so its centre is a mean and needn't be a level. Weight in a distant band can pull a mark far out, and the centre too.", "Densities of states are of both spins, and are converged to about 5%, except beside narrow peaks and in dips. Those at the Fermi level are averaged over about 0.1 eV, so beside a steep edge they take in its tail.", "The rest of the states lies in shells that aren't named, such as most elements' outer s, or in no orbital, as between the atoms. Most metals' empty p shells aren't projected on, so their neighbours' counts and shares take in part of that weight.", "These states are calculated without spin–orbit coupling, which would split Hf 5d."], "values": {"filled_shells": {"Hf 5d": {"electrons_per_atom": 2.9, "centre_eV": -2.56, "lower_mark_eV": -5.3, "upper_mark_eV": -0.3}, "Pd 4d": {"electrons_per_atom": 9.1, "centre_eV": -4.18, "lower_mark_eV": -5.3, "upper_mark_eV": -2.9}}, "states_at_the_fermi_level_per_eV_per_atom": 0.57, "mean_states_per_eV_per_atom_in_ranges_from_the_fermi_level": {"−1.5 to 0 eV": 0.6, "−0.3 to 0 eV": 0.65, "0 to 0.3 eV": 0.47, "0 to 1.5 eV": 0.88}, "shares_at_the_fermi_level_percent": {"Hf 5d": 67, "Pd 4d": 10, "the rest": 24}, "states_at_the_fermi_level_per_eV_per_atom_of_its_element": {"Hf 5d": 0.75, "Pd 4d": 0.11}}, "structure": {"cell": {"a": 3.299, "b": 10.302, "c": 4.349}, "sites": [["Hf", "4c", 0, 0.142, 0.25], ["Pd", "4c", 0, 0.4108, 0.25]], "relaxed_in": "r²SCAN", "starting_structure": "a calculated one from the Materials Project"}, "ground_state": {"method": "r²SCAN", "program": "our DFT code", "energy_above_hull_meV_per_atom": 0, "magnetic_order": "none"}, "notes_on_the_results": {"notes": ["Within 1.5 eV of the Fermi level the density of states, per eV and atom and averaged over about 0.1 eV, is highest (1.31) at +0.60 eV. Within 1.5 eV of the Fermi level it is lowest (0.31) at the lower end of that range."]}, "run_times": {"this_property": ["Our DFT code, r²SCAN single point with density of states (4 atoms, 968 k-points, 6,615-point k-mesh for the density of states): 18 s on 16 vCPUs (AMD EPYC)."]}}